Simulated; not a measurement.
{"title": "On bare monoclinic HfO₂(-111), SiCl₄ converts the oxide: one Hf atom leaves with Cl ligands, and the rest of the reagent stays", "sort": "conversion", "process": "A model of a step in thermal atomic layer etching. Materials and reagents are varied systematically, so this pair needn't be a known or workable etch.", "surface": "bare monoclinic HfO₂(-111). The reacting atom is one of the top Hf atoms, chosen for its low coordination. It starts with 6 O as neighbours.", "notation": "Each energy is that of its equation's right side less the left, so it's negative where energy is released. What isn't in square brackets is a gas.", "series": [{"series": "On oxides, SiCl₄ converts the oxide: a metal atom leaves with Cl ligands, and the rest of the reagent stays", "what_changes": "the surface", "here": "bare monoclinic HfO₂(-111)"}, {"series": "On bare monoclinic HfO₂(-111), a reagent converts the oxide: one Hf atom leaves with Cl ligands, and the rest of the reagent stays", "what_changes": "the reagent", "here": "SiCl₄"}, {"series": "On bare monoclinic HfO₂(-111), MCl₄ converts the oxide: one Hf atom leaves with Cl ligands, and the rest of the reagent stays", "what_changes": "the central atom M", "here": "Si"}], "method": {"slab": "The slab was cut from the bulk crystal, with 3 trilayers, of which the lowest is held. Its back is bare and relaxed. For this record DFT relaxed all but the 36 held atoms of the slab's 108 (Hf₃₆O₇₂), in a periodic cell of 11.87 by 12.09 Å at 114° (1.31 nm²) that is 27.5 Å high.", "dft": "Plane-wave PAW DFT in our DFT code, with a cutoff of 570 eV (around which the plane waves fade out), the Γ point alone, Gaussian smearing of 0.02 eV and a dipole correction. Each gas is one molecule in a box, at the same cutoff. Structures were converged on r²SCAN+rVV10's own forces, to 0.03 eV/Å unless a doubt says otherwise, by our optimiser, in which a learned potential only chooses the next point. Each energy is then a single point with a search for lower electronic states, magnetic ones included. The values in HSE06-D3(BJ), rev-vdW-DF2, RPBE and ωB97M-V are such single points on r²SCAN+rVV10's structures, and not those methods' own minima or saddles. RPBE has no dispersion term, so can put a state that dispersion binds, as it does a large adsorbed molecule, far too high.", "search": "Each changed surface was searched with the potential PET-MAD-S 1.6, learned from r²SCAN without spin, with D3(BJ) added, in 432 relaxations from random starts, short hot dynamics, ligands placed anew and hops of anions. Only forms in which every ligand is whole and bonded to some metal atom or the new centre, and no other metal atom has moved by over 1.6 Å, were counted. Those counts include a deeper search, from new starts and with more moves of anions, for the surface with 1 Si in place of its Hf atom. Molecules' shapes and spins were searched with the learned potential OrbMol-v2. DFT relaxed the lowest one or few of each, and its own lowest is given. A lower form may exist."}, "known_errors": ["This sort of step hasn't been checked against measurements on surfaces.", "A search with twice the effort and another seed led DFT to a form of one of the changed surfaces over 0.1 eV lower in 11 of 46 repeated cases (by up to 1.33 eV). Those repeats were made without any deeper search. On halides, slabs with 1.5 to 2.1 times the atoms changed 12 cases' energies by 0.076 eV on average (2.1% of their mean size), and by at most 0.22. VASP, on the same structures and where it found the same total moments, changed 26 cases' energies by 0.035 eV on average (1.3% of their mean size), and by at most 0.18. A finer k-mesh changed 24 cases' energies by 0.007 eV on average (0.2% of their mean size), and by at most 0.08.", "With two or more ligands on the atom, one search alone can miss a far lower form. ", "Molecules and crystals passed our check of the changes between like cases, against measured or tabulated enthalpies, which include the vibrations that these energies lack. r²SCAN+rVV10's mean errors, with their shares of the enthalpies' mean size, were 0.17 eV (5%) for 19 sublimations of halides, 0.10 eV (9%) for 13 gaseous dimers and adducts, 0.31 eV (33%) for 9 gas reactions that each exchange two to four F for Cl (half of it from InF₃ alone) and 0.33 eV (35%) for 4 reactions that form gaseous acetylacetonates. In the first two groups its values mostly lie above the enthalpies. On r²SCAN+rVV10's structures the four shares were 4, 8, 50 and 52% in HSE06-D3(BJ); 11, 10, 39 and 46% in rev-vdW-DF2; 43, 42, 41 and 53% in RPBE; 4, 5, 35 and 24% in ωB97M-V.", "Energies are electronic ones, extrapolated to no smearing, with no zero-point, thermal or entropy terms and no spin–orbit coupling. They hold for this slab and coverage, and the slab's size wasn't varied for this case.", "These are differences between minima. No barrier was calculated, nor any decomposition of the ligands, and each gas is the one written molecule, though some would condense or form larger ones.", "A conversion counts from the free reagent and the bare surface, so it includes the binding of all that stays. The merely adsorbed reagent may lie far lower, so a negative value doesn't show that the oxide is etched."], "values": [{"quantity": "energy of the conversion", "definition": "[the starting surface] + SiCl₄ → [the surface with 1 Si in place of its Hf atom] + HfCl₄", "eV": {"r²SCAN+rVV10": 1.17, "HSE06-D3(BJ)": 1.22, "rev-vdW-DF2": 1.01, "RPBE": 0.53, "ωB97M-V": 1.24}, "agreement": "The 4 methods with dispersion agree on the sign, and span 0.23 eV, or 20% of r²SCAN+rVV10's value. RPBE, without dispersion, has the same sign as r²SCAN+rVV10."}], "states": {"about": "All of these are r²SCAN+rVV10's, unless a key names another method. An atom's number is its place in the cell, and a bonded neighbour is any atom within about 1.3 times the sum of the covalent radii. A slab's gap and edges are those of the whole thin slab at its k-points, surface states and underside included, so they aren't the material's own. Where a molecule has no bound empty level, its LUMO is a state of its box. The dipole is the whole cell's, and is positive where its positive end is on top. Numbers differ from state to state. Positions are those of the reacting atom, its ligands and their bonded neighbours, or of the atoms around a vacancy, with the vacuum along +z.", "each": [{"state": "the starting surface", "formula": "Hf₃₆O₇₂", "bonded_neighbours_Å": {"Hf99": "O106 1.97, O75 1.99, O96 2.11, O78 2.24, O102 2.26, O105 2.26"}, "bonds_that_tie_it_to_the_surface_Å": {"Hf99": [1.97, 1.99, 2.11, 2.24, 2.26, 2.26]}, "bader_charges_e": {"Hf99": 2.69}, "gap_eV": {"r²SCAN+rVV10": 4.56, "HSE06-D3(BJ)": 5.67}, "band_edges_from_the_vacuum_eV": {"r²SCAN+rVV10": {"highest_filled": -6.86, "lowest_empty": -2.3}, "HSE06-D3(BJ)": {"highest_filled": -7.54, "lowest_empty": -1.87}}, "dipole_e_Å": 0.0, "positions_Å": "O75 -0.26 2.71 12.28; O78 -3.05 3.57 12.62; O96 0.09 5.15 13.83; Hf99 -1.19 3.47 13.87; O102 -2.40 1.60 14.22; O105 -2.34 5.36 14.33; O106 0.33 2.60 14.77"}, {"state": "SiCl₄", "formula": "SiCl₄", "bonded_neighbours_Å": {"Si1": "Cl3 2.02, Cl2 2.02, Cl5 2.02, Cl4 2.02"}, "bader_charges_e": {"Si1": 3.03, "Cl5": -0.76}}, {"state": "the surface with 1 Si in place of its Hf atom", "formula": "Hf₃₅SiO₇₂", "other_starts_relaxed_by_dft_lie_higher_by_eV": [0.25, 0.27], "bonded_neighbours_Å": {"Si108": "O105 1.64, O75 1.66, O96 1.66, O78 1.69, Hf82 2.89"}, "bonds_that_tie_it_to_the_surface_Å": {"Si108": [1.64, 1.66, 1.66, 1.69]}, "bader_charges_e": {"Si108": 3.29}, "gap_eV": {"r²SCAN+rVV10": 4.39, "HSE06-D3(BJ)": 5.51}, "band_edges_from_the_vacuum_eV": {"r²SCAN+rVV10": {"highest_filled": -7.18, "lowest_empty": -2.79}, "HSE06-D3(BJ)": {"highest_filled": -7.89, "lowest_empty": -2.38}}, "dipole_e_Å": -0.3, "positions_Å": "O75 -0.17 2.82 12.15; O78 -2.52 3.52 13.09; Hf82 1.39 1.77 13.28; O96 -0.16 5.06 13.56; O105 0.02 2.69 14.52; Si108 -0.87 3.56 13.46"}, {"state": "HfCl₄", "formula": "HfCl₄", "bonded_neighbours_Å": {"Hf1": "Cl5 2.30, Cl4 2.30, Cl2 2.30, Cl3 2.30"}, "bader_charges_e": {"Hf1": 2.39, "Cl2": -0.6, "Cl3": -0.6, "Cl4": -0.6, "Cl5": -0.6}, "homo_lumo_gap_eV": {"r²SCAN+rVV10": 5.88, "HSE06-D3(BJ)": 6.82}, "positions_Å": "Hf1 7.74 7.34 7.63; Cl2 6.15 6.39 6.27; Cl3 7.35 9.60 7.80; Cl4 7.63 6.39 9.72; Cl5 9.83 6.98 6.74"}]}, "run_times": ["r²SCAN+rVV10 relaxation in our DFT code, with the learned potential PET-MAD choosing the steps, 4 runs (108 atoms): 40 to 71 s each on 16 vCPUs (AMD EPYC).", "r²SCAN+rVV10 single point in our DFT code, with a search for lower electronic states, 4 runs (108 atoms): 88 to 290 s each on 16 vCPUs (AMD EPYC, Intel Xeon).", "search for low forms with the learned potential PET-MAD and D3(BJ), 3 runs (108 to 111 atoms): 1,664 to 2,723 s each on 16 vCPUs (AMD EPYC, Intel Xeon).", "search for low forms with the learned potential PET-MAD and D3(BJ), 2 runs (108 to 111 atoms): 1,807 to 2,414 s each on 32 vCPUs (AMD EPYC).", "rev-vdW-DF2 single point in our DFT code, with a search for lower electronic states, 2 runs (108 atoms): 42 to 73 s each on 16 vCPUs (AMD EPYC).", "RPBE single point in our DFT code, with a search for lower electronic states, 2 runs (108 atoms): 43 to 66 s each on 16 vCPUs (AMD EPYC).", "HSE06-D3(BJ) single point in our DFT code, with a search for lower electronic states (108 atoms): 19 s on one H200.", "ωB97M-V single point in our DFT code, with a search for lower electronic states (108 atoms): 45 s on one H200.", "search for a molecule's low forms with the learned potential OrbMol-v2, 2 runs (5 atoms): 9 to 13 s each on 8 vCPUs (AMD EPYC, Intel Xeon).", "r²SCAN+rVV10 relaxation of a molecule in our DFT code, with the learned potential OrbMol-v2 choosing the steps, 2 runs (5 atoms): 17 s each on 16 vCPUs (AMD EPYC).", "r²SCAN+rVV10 single point of a molecule in our DFT code, with a search for lower electronic states, 2 runs (5 atoms): 31 to 41 s each on 8 vCPUs (AMD EPYC).", "rev-vdW-DF2 single point of a molecule in our DFT code, with a search for lower electronic states, 2 runs (5 atoms): 20 to 23 s each on 8 vCPUs (AMD EPYC).", "RPBE single point of a molecule in our DFT code, with a search for lower electronic states, 2 runs (5 atoms): 10 to 12 s each on 8 vCPUs (AMD EPYC).", "HSE06-D3(BJ) single point of a molecule in our DFT code, with a search for lower electronic states (5 atoms): 25 s on 8 vCPUs (AMD EPYC).", "ωB97M-V single point of a molecule in our DFT code, with a search for lower electronic states (5 atoms): 87 s on 8 vCPUs (AMD EPYC).", "HSE06-D3(BJ) single point in our DFT code, with a search for lower electronic states (108 atoms): 22 s on one H100.", "ωB97M-V single point in our DFT code, with a search for lower electronic states (108 atoms): 55 s on one H100.", "HSE06-D3(BJ) single point of a molecule in our DFT code, with a search for lower electronic states (5 atoms): 12 s on one H100.", "ωB97M-V single point of a molecule in our DFT code, with a search for lower electronic states (5 atoms): 16 s on one H200."]}